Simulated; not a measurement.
{"material": "P4/mmm BaNb₄O₆(100) on I4/m Ti₅Te₄(110)", "family": "joints between two conductors", "design": {"substrate": "Ti5Te4", "film": "BaNb4O6", "fit": 1}, "method": "One abrupt interface between two stoichiometric slabs in vacuum, at 0 K, with the film strained to the substrate. Indices are on the axes of each space group's standard setting. Each crystal was relaxed beforehand in r²SCAN+rVV10 in VASP. The learned potential PET-MAD ranked its faces and endings, and with D3 chose the arrangement, and but for magnetic metals and some other magnets set the film's thinning and inner displacements and each slab's far face, which DFT holds as they are. r²SCAN+rVV10 in our DFT code (PAW, 480 eV, dipole correction) relaxed up to 6 Å on each side of the interface, and the same atoms of each slab alone, for up to three pairs of endings. The values are those of the pair with the highest work of separation less the cost of its two cuts, which is the potential's less what the bare slabs gain in DFT.", "check_against_measurements": {"summary": "The works were compared with published values for 30 pairs. The 6 pairs of solid elements, whose values rest on estimated surface energies, were 0.27 J/m² off (root mean square), but the 24 of a metal on a carbide, nitride or boride, mostly measured as liquid drops and then raised by 28% (the median by which the solid metals' calculated surface energies exceed their liquids' measured surface tensions), were 1.3 J/m² too high on average, and their differences hardly beat predicting none (1.15 against 1.26 J/m²). The work functions of 41 faces, nearly all of elements, were 0.31 eV off, and 0.11 eV too low on average. Works between other compounds, and the distance, are unchecked. About a fifth of the library was added after this comparison: most of its magnets, ordered alloys and semimetals, every crystal of over 24 atoms, and those with Pr, Nd or a noble gas.", "properties": {"work of separation": {"bar": "missed, with an error in a change of 1.18 J/m², against a bar of 0.45 and 1.44 for predicting no change", "least_change_taken_as_resolved": "1.45 J/m²"}, "contact potential": {"bar": "missed, with an error in a change of 0.41 eV, against a bar of 0.30 and 0.82 for predicting no change", "least_change_taken_as_resolved": "0.45 eV"}}}, "warnings": ["Nothing tests how far the two crystals would react in time, or whether this interface could be grown. Other faces, endings or oxygen contents can give very different values."], "substrate": {"formula": "Ti5Te4", "space_group": "I4/m", "lattice_lengths_A": [10.152, 10.152, 3.738], "face": "(110)", "cells_in_the_ending": 1, "outer_planes_before_relaxing": "TiTe, Te at 0.8 Å, Ti at 2.0 Å, Ti at 2.4 Å", "on_the_relaxed_bare_face": "each element's outermost atom lies at a depth of 0.0 Å for Te and 0.6 Å for Ti", "bare_work_function_eV": 3.82}, "film": {"formula": "BaNb4O6", "space_group": "P4/mmm", "lattice_lengths_A": [4.181, 4.181, 8.195], "face": "(100)", "cells_in_the_ending": 1, "outer_planes_before_relaxing": "Nb₃O₃, BaNbO₃ at 2.1 Å", "on_the_relaxed_bare_face": "each element's outermost atom lies at a depth of 0.0 Å for O, 0.3 Å for Nb and 2.5 Å for Ba", "note": "The lattice lengths are the unstrained crystal's, and the bare levels the strained film's.", "bare_work_function_eV": 3.25}, "fit": "4 cells of BaNb₄O₆(100) on 5 of Ti₅Te₄(110), with [011] along [1-13], in 134.2 Å² and 222 atoms; the film is strained by +1.7% and −3.8% in the plane and +0.7% along its normal", "values": {"work_of_separation_J_per_m2": 1.27, "shortest_distance_across_A": 2.17, "contact_potential_eV": -0.57}, "standard_errors": {}, "definitions": {"work_of_separation_J_per_m2": "The energy to part the interface into two relaxed slabs, with the film still strained.", "shortest_distance_across_A": "The shortest distance between an atom of the substrate and one of the film.", "contact_potential_eV": "The film's work function less the substrate's, on the bare faces that join."}, "search": ["the learned potential PET-MAD, with D3's dispersion, relaxed 32 placings of 2 pairs of endings, and has a work of separation of 1.50 J/m² for this one", "Ti₅Te₄ ends, before relaxing and in one cell of its face, in TiTe, Te at 0.8 Å, Ti at 2.0 Å, Ti at 2.4 Å", "BaNb₄O₆ ends, before relaxing and in one cell of its face, in Nb₃O₃, BaNbO₃ at 2.1 Å"], "other_endings": ["in the same DFT with BaNb₄O₆ ending in BaNbO₃, Nb₃O₃ at 2.1 Å, which ranks 0.76 J/m² behind: contact potential −1.79 eV and work of separation 0.58 J/m², with a bare work function of 2.03 eV for BaNb₄O₆ and O–Ti nearest across (its joined cell's furthest atom, of Ti, moved 0.51 Å)"], "bonding": "shortest distance across 2.17 Å (O–Ti, the film's atom first); contacts within 1.17 times their covalent radii and 0.7 Å of both atoms' shortest: O–Ti 1.5 per nm² at 2.17–2.20 Å, Nb–Ti 6.0 per nm² at 2.69–3.36 Å, Nb–Te 9.7 per nm² at 2.72–3.39 Å", "structure": {"cell_A": [[5.606, 7.179, 0.0], [-13.082, 7.179, 0.0], [0.0, 0.0, 38.4]], "symbols": "Te Ti Te Ti Ti Ti Te Ti Te Te Ti Te Ti Ti Ti Te Ti Te Te Ti Te Ti Ti Ti Te Ti Te Te Ti Te Ti Ti Ti Te Ti Te Te Ti Te Ti Ti Ti Te Ti Te Te Ti Te Ti Ti Ti Te Ti Te Te Ti Te Ti Ti Ti Te Ti Te Te Ti Te Ti Ti Ti Te Ti Te Te Ti Te Ti Ti Ti Te Ti Te Te Ti Te Ti Ti Ti Te Ti Te Ba Nb O O O Nb Nb Nb O O O Ba Nb O O O Nb Nb Nb O O O Ba Nb O O O Nb Nb Nb O O O Ba Nb O O O Nb Nb Nb O O O Ba Nb O O O Nb Nb Nb O O O Ba Nb O O O Nb Nb Nb O O O Ba Nb O O O Nb Nb Nb O O O Ba Nb O O O Nb Nb Nb O O O Ba Nb O O O Nb Nb Nb O O O Ba Nb O O O Nb Nb Nb O O O Ba Nb O O O Nb Nb Nb O O O Ba Nb O O O Nb Nb Nb O O O", "substrate_atoms": 90, "positions_from_the_learned_potential_A": [[-7.48, 12.77, 6.75], [-7.48, 7.56, 7.27], [-5.61, 9.58, 7.53], [-5.61, 12.07, 8.72], [-9.34, 7.14, 9.23], [-7.47, 9.4, 9.6], [-7.48, 11.9, 10.78], [-11.21, 6.72, 11.4], [-5.61, 8.77, 11.6], [-5.61, 12.77, 13.93], [-5.61, 7.63, 14.13], [-7.48, 9.63, 14.69], [-7.48, 12.17, 15.99], [-7.45, 7.18, 16.35], [-5.57, 9.56, 16.67], [-5.52, 12.03, 18.04], [-7.43, 14.04, 18.25], [-7.37, 8.8, 18.63], [-9.35, 5.59, 6.75], [-3.74, 7.56, 7.27], [-1.87, 9.58, 7.53], [-7.47, 4.89, 8.72], [-5.61, 7.14, 9.23], [-3.74, 9.4, 9.6], [-3.74, 11.9, 10.78], [-7.48, 6.72, 11.4], [-1.87, 8.77, 11.6], [-7.48, 5.59, 13.93], [-1.87, 7.63, 14.13], [-3.76, 9.63, 14.62], [-3.74, 12.11, 15.91], [-3.75, 7.2, 16.28], [-1.96, 9.4, 16.65], [-7.51, 4.66, 17.96], [-9.16, 6.73, 18.59], [-3.87, 8.74, 18.6], [-5.61, 5.59, 6.75], [-0.0, 7.56, 7.27], [-3.74, 2.4, 7.53], [-3.74, 4.89, 8.72], [-1.87, 7.14, 9.23], [0.0, 9.4, 9.6], [-5.61, 4.72, 10.78], [-3.74, 6.72, 11.4], [1.87, 8.77, 11.6], [-3.74, 5.59, 13.93], [1.87, 7.63, 14.13], [0.0, 9.63, 14.7], [-5.56, 4.98, 15.95], [-0.01, 7.18, 16.33], [-3.63, 2.38, 16.63], [-3.65, 4.86, 18.02], [-5.73, 6.55, 18.73], [0.06, 9.12, 18.45], [1.87, 5.59, 6.75], [-11.22, 7.56, 7.27], [-9.35, 9.58, 7.53], [3.74, 4.89, 8.72], [-7.48, 14.32, 9.23], [-11.21, 9.4, 9.6], [1.87, 4.72, 10.78], [3.74, 6.72, 11.4], [-9.34, 8.77, 11.6], [3.74, 5.59, 13.93], [-9.34, 7.63, 14.13], [1.86, 2.46, 14.73], [1.84, 4.97, 15.96], [-11.15, 7.2, 16.3], [-9.31, 9.6, 16.71], [3.63, 4.88, 18.12], [1.57, 6.84, 18.68], [-11.09, 8.83, 18.62], [-1.87, 5.59, 6.75], [3.74, 7.56, 7.27], [-0.0, 2.4, 7.53], [0.0, 4.89, 8.72], [1.87, 7.14, 9.23], [-1.87, 2.22, 9.6], [-1.87, 4.72, 10.78], [0.0, 6.72, 11.4], [-0.0, 1.59, 11.6], [0.0, 5.59, 13.93], [0.0, 0.45, 14.13], [-1.84, 2.45, 14.62], [-1.89, 4.94, 15.89], [3.7, 7.21, 16.29], [-0.06, 2.3, 16.74], [-0.12, 4.83, 18.02], [-1.66, 7.05, 18.74], [-1.96, 1.59, 18.64], [-1.8, 3.09, 31.5], [1.01, 6.68, 31.51], [1.94, 4.88, 31.65], [2.89, 7.62, 31.57], [-0.88, 5.72, 31.57], [1.94, 4.87, 29.57], [2.82, 7.56, 29.56], [-0.82, 5.79, 29.56], [-2.73, 4.88, 29.6], [3.84, 5.81, 29.46], [0.03, 3.95, 29.46], [-1.79, 3.08, 27.39], [1.0, 6.68, 27.35], [1.94, 4.88, 27.41], [2.9, 7.61, 27.39], [-0.89, 5.74, 27.39], [1.93, 4.88, 25.3], [2.84, 7.58, 25.32], [-0.86, 5.78, 25.3], [-2.74, 4.89, 25.33], [3.83, 5.81, 25.33], [0.02, 3.96, 25.31], [-1.81, 3.12, 23.22], [0.97, 6.63, 23.13], [1.94, 4.87, 23.15], [2.86, 7.59, 23.26], [-0.91, 5.75, 23.17], [2.05, 4.95, 20.97], [2.95, 7.64, 21.2], [-0.84, 5.63, 20.98], [-2.71, 4.83, 21.27], [3.94, 5.88, 21.24], [0.15, 3.9, 21.07], [-3.66, 6.67, 31.5], [-0.86, 10.27, 31.51], [0.07, 8.47, 31.65], [-4.59, 4.03, 31.57], [-2.75, 9.31, 31.57], [0.07, 8.46, 29.57], [-4.66, 3.98, 29.56], [-2.68, 9.38, 29.56], [-4.6, 8.47, 29.6], [-3.63, 2.23, 29.46], [-1.84, 7.54, 29.46], [-3.66, 6.67, 27.39], [-0.86, 10.27, 27.35], [0.07, 8.47, 27.41], [-4.57, 4.02, 27.39], [-2.76, 9.33, 27.39], [0.07, 8.46, 25.27], [-4.63, 3.99, 25.29], [-2.7, 9.37, 25.3], [-4.59, 8.48, 25.33], [-3.63, 2.23, 25.27], [-1.84, 7.54, 25.28], [-3.62, 6.66, 23.16], [-0.85, 10.3, 23.05], [0.05, 8.46, 23.15], [-4.6, 4.09, 23.15], [-2.71, 9.32, 23.21], [0.14, 8.36, 21.02], [-4.57, 4.01, 21.1], [-2.77, 9.37, 21.16], [-4.62, 8.52, 21.53], [-3.63, 2.26, 21.25], [-1.85, 7.49, 20.88], [-5.53, 10.26, 31.5], [-8.34, 6.68, 31.51], [-7.41, 4.88, 31.65], [-6.46, 7.62, 31.57], [-10.23, 5.72, 31.57], [-7.4, 4.87, 29.57], [-6.52, 7.56, 29.56], [-10.16, 5.79, 29.56], [-6.47, 12.06, 29.6], [-5.5, 5.81, 29.46], [-3.71, 11.12, 29.46], [-5.53, 10.26, 27.39], [-8.34, 6.68, 27.35], [-7.41, 4.88, 27.41], [-6.44, 7.61, 27.39], [-10.24, 5.74, 27.39], [-7.41, 4.88, 25.26], [-6.48, 7.56, 25.3], [-10.18, 5.78, 25.3], [-6.47, 12.06, 25.36], [-5.49, 5.8, 25.31], [-3.7, 11.13, 25.29], [-5.53, 10.28, 23.26], [-8.34, 6.67, 23.15], [-7.41, 4.89, 23.08], [-6.41, 7.49, 23.25], [-10.21, 5.7, 23.2], [-7.47, 5.01, 20.83], [-6.46, 7.71, 21.15], [-10.33, 5.7, 21.08], [-6.53, 12.04, 21.23], [-5.45, 5.89, 20.79], [-3.73, 11.11, 21.11], [-7.4, 13.85, 31.5], [-10.21, 10.27, 31.51], [-9.28, 8.47, 31.65], [-8.32, 11.21, 31.57], [0.99, 2.13, 31.57], [-9.27, 8.46, 29.57], [-8.39, 11.15, 29.56], [1.05, 2.2, 29.56], [-0.86, 1.3, 29.6], [-7.37, 9.4, 29.46], [-11.18, 7.54, 29.46], [-7.4, 13.85, 27.39], [-10.21, 10.27, 27.35], [-9.28, 8.47, 27.41], [-8.31, 11.2, 27.39], [0.97, 2.15, 27.39], [-9.26, 8.45, 25.29], [-8.37, 11.16, 25.34], [1.02, 2.19, 25.34], [-0.87, 1.29, 25.36], [-7.36, 9.4, 25.29], [-11.18, 7.54, 25.31], [-7.39, 13.85, 23.28], [-10.2, 10.27, 23.21], [-9.3, 8.45, 23.17], [-8.33, 11.25, 23.28], [0.97, 2.2, 23.3], [-9.3, 8.48, 20.98], [-8.35, 11.21, 21.26], [1.01, 2.13, 21.28], [-0.79, 1.31, 21.51], [-7.43, 9.44, 21.48], [-11.2, 7.5, 21.38]], "relaxed_positions_A": [[-7.48, 12.77, 6.75], [-7.48, 7.56, 7.27], [-5.61, 9.58, 7.53], [-5.61, 12.07, 8.72], [-9.34, 7.14, 9.23], [-7.47, 9.4, 9.6], [-7.48, 11.9, 10.78], [-11.21, 6.72, 11.4], [-5.61, 8.77, 11.6], [-5.61, 12.77, 13.93], [-5.61, 7.63, 14.13], [-7.48, 9.61, 14.73], [-7.51, 12.14, 16.0], [-7.42, 7.16, 16.36], [-5.57, 9.53, 16.69], [-5.55, 11.97, 18.0], [-7.39, 13.97, 18.35], [-7.39, 8.75, 18.63], [-9.35, 5.59, 6.75], [-3.74, 7.56, 7.27], [-1.87, 9.58, 7.53], [-7.47, 4.89, 8.72], [-5.61, 7.14, 9.23], [-3.74, 9.4, 9.6], [-3.74, 11.9, 10.78], [-7.48, 6.72, 11.4], [-1.87, 8.77, 11.6], [-7.48, 5.59, 13.93], [-1.87, 7.63, 14.13], [-3.75, 9.62, 14.65], [-3.73, 12.11, 15.91], [-3.75, 7.19, 16.31], [-1.96, 9.44, 16.69], [-7.49, 4.71, 17.97], [-9.24, 6.7, 18.56], [-3.86, 8.71, 18.66], [-5.61, 5.59, 6.75], [-0.0, 7.56, 7.27], [-3.74, 2.4, 7.53], [-3.74, 4.89, 8.72], [-1.87, 7.14, 9.23], [0.0, 9.4, 9.6], [-5.61, 4.72, 10.78], [-3.74, 6.72, 11.4], [1.87, 8.77, 11.6], [-3.74, 5.59, 13.93], [1.87, 7.63, 14.13], [0.01, 9.62, 14.73], [-5.54, 4.98, 15.96], [-0.02, 7.19, 16.34], [-3.65, 2.37, 16.7], [-3.63, 4.85, 18.05], [-5.67, 6.52, 18.85], [0.02, 9.08, 18.5], [1.87, 5.59, 6.75], [-11.22, 7.56, 7.27], [-9.35, 9.58, 7.53], [3.74, 4.89, 8.72], [-7.48, 14.32, 9.23], [-11.21, 9.4, 9.6], [1.87, 4.72, 10.78], [3.74, 6.72, 11.4], [-9.34, 8.77, 11.6], [3.74, 5.59, 13.93], [-9.34, 7.63, 14.13], [1.86, 2.44, 14.75], [1.89, 4.96, 15.97], [-11.2, 7.19, 16.32], [-9.34, 9.6, 16.73], [3.64, 4.85, 18.17], [1.57, 6.82, 18.7], [-11.08, 8.79, 18.67], [-1.87, 5.59, 6.75], [3.74, 7.56, 7.27], [-0.0, 2.4, 7.53], [0.0, 4.89, 8.72], [1.87, 7.14, 9.23], [-1.87, 2.22, 9.6], [-1.87, 4.72, 10.78], [0.0, 6.72, 11.4], [0.0, 1.59, 11.6], [0.0, 5.59, 13.93], [0.0, 0.45, 14.13], [-1.84, 2.43, 14.69], [-1.92, 4.95, 15.89], [3.72, 7.17, 16.33], [-0.03, 2.3, 16.78], [-0.1, 4.81, 17.98], [-1.68, 6.96, 18.8], [-1.93, 1.55, 18.66], [-1.73, 3.11, 31.54], [1.07, 6.71, 31.55], [2.01, 4.91, 31.7], [2.96, 7.65, 31.62], [-0.81, 5.75, 31.61], [2.01, 4.9, 29.61], [2.89, 7.59, 29.6], [-0.75, 5.82, 29.6], [-2.66, 4.91, 29.65], [3.91, 5.84, 29.5], [0.1, 3.97, 29.5], [-1.72, 3.11, 27.43], [1.07, 6.7, 27.4], [2.01, 4.91, 27.45], [2.97, 7.63, 27.44], [-0.83, 5.77, 27.44], [1.99, 4.92, 25.33], [2.9, 7.6, 25.38], [-0.77, 5.81, 25.36], [-2.68, 4.91, 25.38], [3.9, 5.84, 25.34], [0.1, 3.97, 25.33], [-1.74, 3.15, 23.3], [1.02, 6.67, 23.17], [2.0, 4.9, 23.2], [2.91, 7.63, 23.3], [-0.84, 5.78, 23.24], [2.09, 5.01, 21.09], [3.04, 7.67, 21.25], [-0.82, 5.65, 20.98], [-2.65, 4.85, 21.35], [3.99, 5.88, 21.26], [0.23, 3.93, 21.09], [-3.6, 6.7, 31.54], [-0.79, 10.3, 31.55], [0.14, 8.5, 31.7], [-4.52, 4.06, 31.62], [-2.68, 9.34, 31.61], [0.14, 8.49, 29.61], [-4.59, 4.0, 29.6], [-2.62, 9.4, 29.6], [-4.53, 8.5, 29.65], [-3.56, 2.25, 29.5], [-1.77, 7.56, 29.5], [-3.59, 6.7, 27.43], [-0.8, 10.29, 27.4], [0.14, 8.5, 27.45], [-4.5, 4.05, 27.44], [-2.69, 9.36, 27.44], [0.14, 8.48, 25.32], [-4.58, 4.01, 25.36], [-2.61, 9.41, 25.37], [-4.51, 8.5, 25.39], [-3.57, 2.26, 25.3], [-1.77, 7.57, 25.31], [-3.55, 6.69, 23.25], [-0.78, 10.33, 23.08], [0.13, 8.5, 23.21], [-4.54, 4.12, 23.18], [-2.61, 9.35, 23.24], [0.24, 8.38, 21.11], [-4.5, 4.05, 21.11], [-2.64, 9.42, 21.21], [-4.51, 8.57, 21.6], [-3.56, 2.28, 21.25], [-1.77, 7.54, 20.93], [-5.46, 10.29, 31.54], [-8.27, 6.71, 31.55], [-7.34, 4.91, 31.7], [-6.39, 7.65, 31.62], [-10.16, 5.75, 31.61], [-7.33, 4.9, 29.61], [-6.46, 7.59, 29.6], [-10.09, 5.82, 29.6], [-6.4, 12.09, 29.65], [-5.43, 5.84, 29.5], [-3.64, 11.15, 29.5], [-5.46, 10.29, 27.43], [-8.27, 6.7, 27.4], [-7.34, 4.91, 27.45], [-6.37, 7.63, 27.44], [-10.17, 5.77, 27.44], [-7.34, 4.93, 25.32], [-6.42, 7.6, 25.36], [-10.1, 5.8, 25.36], [-6.41, 12.09, 25.41], [-5.43, 5.83, 25.33], [-3.62, 11.15, 25.31], [-5.47, 10.31, 23.33], [-8.27, 6.69, 23.2], [-7.33, 4.92, 23.14], [-6.35, 7.54, 23.3], [-10.13, 5.73, 23.26], [-7.46, 5.12, 20.92], [-6.28, 7.78, 21.17], [-10.32, 5.7, 21.14], [-6.47, 12.05, 21.29], [-5.39, 5.9, 20.91], [-3.65, 11.17, 21.18], [-7.33, 13.88, 31.54], [-10.14, 10.3, 31.55], [-9.21, 8.5, 31.7], [-8.26, 11.24, 31.62], [1.06, 2.16, 31.61], [-9.2, 8.49, 29.61], [-8.32, 11.18, 29.6], [1.12, 2.23, 29.6], [-0.8, 1.32, 29.65], [-7.3, 9.43, 29.5], [-11.11, 7.56, 29.5], [-7.33, 13.88, 27.43], [-10.14, 10.29, 27.4], [-9.21, 8.5, 27.45], [-8.24, 11.22, 27.44], [1.04, 2.18, 27.44], [-9.18, 8.47, 25.33], [-8.32, 11.19, 25.38], [1.12, 2.22, 25.39], [-0.8, 1.32, 25.41], [-7.3, 9.43, 25.32], [-11.1, 7.56, 25.33], [-7.34, 13.86, 23.34], [-10.11, 10.28, 23.19], [-9.22, 8.47, 23.22], [-8.28, 11.27, 23.29], [1.08, 2.21, 23.33], [-9.19, 8.38, 21.02], [-8.32, 11.16, 21.24], [1.08, 2.15, 21.32], [-0.73, 1.34, 21.58], [-7.35, 9.45, 21.49], [-11.13, 7.51, 21.44]], "largest_force_eV_per_A": 0.108}, "run_times": ["structure search with the learned potential PET-MAD and D3 (222 atoms): 272 s on 16 vCPUs (Intel Xeon).", "r²SCAN+rVV10 relaxation of a slab in our DFT code, 5 runs (90 to 222 atoms): 78 to 1,382 s each on 16 vCPUs (AMD EPYC).", "r²SCAN+rVV10 single point of a slab in our DFT code, 4 runs (90 to 222 atoms): 58 to 633 s each on 16 vCPUs (AMD EPYC).", "r²SCAN+rVV10 single point of a slab in our DFT code (222 atoms): 202 s on 60 vCPUs (AMD EPYC)."]}